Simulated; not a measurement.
{"formula": "Zr4Ru7Ge6", "space_group": "Im-3m", "property": "plasma frequency and Fermi velocity", "method": {"name": "r²SCAN", "program": "The DFT code and BoltzTraP2 26.3.1", "known_error": "In our tests on 28 metals, its plasma frequencies missed the measured ones by 13% in the median and were mostly too high, most of all in the magnets Fe and FeSn, at 1.7 and 2.6 times the measured."}, "notes": ["BoltzTraP2 interpolated the bands from 84 irreducible k-points. The sums over the Fermi surface are at 300 K, without spin–orbit coupling. The plasma frequency is Drude's, unscreened. All electrons are taken to have one mean free path λ, which isn't calculated. Correlations that make electrons heavier are left out."], "caution": "Some of these results are doubtful; see the notes after them.", "values": {"plasma_frequency_eV": 0.75, "rms_fermi_velocity_1e5_m_per_s": 1.25, "resistivity_times_mean_free_path_1e-16_ohm_m2": 119}, "structure": {"cell": {"a": 8.137}, "sites": [["Zr", "8c", 0.25, 0.25, 0.25], ["Ru", "2a", 0, 0, 0], ["Ru", "12d", 0.25, 0, 0.5], ["Ge", "12e", 0.3094, 0, 0]], "relaxed_in": "r²SCAN", "starting_structure": "a calculated one from the Alexandria database"}, "ground_state": {"method": "r²SCAN", "program": "dft", "energy_above_hull_meV_per_atom": 0, "magnetic_order": "none"}, "notes_on_the_results": {"notes": ["On their own k-mesh, these sums have 0.22 states per eV and atom at the Fermi level.", "In this method it has few carriers, whose number rests on a slight overlap of the bands, so these figures are only rough."]}, "run_times": {"this_property": ["r²SCAN single point with band energies (17 atoms, 6×6×6 k-mesh, bands at 20 k-points): 24 s on 4 vCPUs (Intel Xeon).", "r²SCAN single point with band energies, 4 runs (17 atoms, 6×6×6 k-mesh): from 10 s (bands at 47 k-points) to 70 s (bands at 320 k-points) on 16 vCPUs, summing to 2.0 min.", "BoltzTraP2, band interpolation and Boltzmann transport, 3 runs (17 atoms): from 3 s (9 bands, 20 irreducible k-points) to 4 s (10 bands, 84 irreducible k-points) on 4 vCPUs (AMD EPYC), summing to 10 s.", "Together these used 34 vCPU-minutes."]}}